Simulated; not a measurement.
{"formula": "C12H14N4O4", "space_group": "P-1", "property": "orbital make-up of the electronic states", "method": {"name": "r²SCAN+rVV10, with Löwdin's projections of the states", "program": "our DFT code", "known_error": "In our tests on 61 crystals, our DFT code and VASP agreed within 0.05 eV on a centre and 1 point on a share nine times in ten, but another choice of orbitals often changes a share by 10 to 60% of itself, and typically moves a centre by 0.1 eV, or by 0.3 for an early metal's d and 0.7 for a metal's p."}, "notes": ["Our DFT code projects the states on free atoms' orbitals, made orthogonal by Löwdin's method, and our own script averages over energy, so counts and shares are approximate.", "A shell's centre is the mean energy of the middle 80% of its filled states, over all its element's atoms, and its marks are the means around their 10% and 90% points. Its count includes its share of the bonds, so a formally empty shell has one too.", "What a shell has below the lowest energy that is counted, as in the 2s bands of N, O and F, is left out, so its count can be short.", "Energies are from the valence-band top, and states are counted down to −12 eV. A shell may have gaps between its marks, so its centre is a mean and needn't be a level. Weight in a distant band can pull a mark far out, and the centre too.", "The shares of the highest filled and the lowest empty state are means over any states that are degenerate with them. Those within 0.3 eV can differ, since a flatter band nearby can outweigh that state.", "The rest of the states lies in shells that aren't named, such as most elements' outer s, or in no orbital, as between the atoms."], "caution": "The crystal's structure or ground state is in some doubt; see the notes after the results.", "structure": {"cell": {"a": 6.798, "b": 7.722, "c": 11.6, "alpha": 89.13, "beta": 78.14, "gamma": 80.24}, "sites": [["C", "2i", 0.0081, 0.2207, 0.1231], ["C", "2i", 0.1112, 0.228, -0.006], ["C", "2i", 0.1618, 0.1404, 0.1978], ["C", "2i", 0.2325, 0.6437, 0.4966], ["C", "2i", 0.2737, 0.3442, 0.9832], ["C", "2i", 0.3001, 0.6857, 0.3785], ["C", "2i", 0.348, 0.2259, 0.1766], ["C", "2i", 0.3378, 0.6774, 0.5797], ["C", "2i", 0.4219, 0.2012, 0.5711], ["C", "2i", 0.4366, 0.2673, 0.052], ["C", "2i", 0.4691, 0.7651, 0.3453], ["C", "2i", 0.4826, 0.2467, 0.4506], ["H", "2i", -0.0001, 0.2768, 0.9403], ["H", "2i", 0.0587, 0.6452, 0.8444], ["H", "2i", 0.1157, 0.8553, 0.8643], ["H", "2i", 0.0852, 0.1432, 0.2904], ["H", "2i", 0.0977, 0.5841, 0.5219], ["H", "2i", 0.1817, 0.095, 0.9601], ["H", "2i", 0.2109, 0.0005, 0.1726], ["H", "2i", 0.2019, 0.4752, 0.0194], ["H", "2i", 0.2533, 0.161, 0.394], ["H", "2i", 0.2878, 0.6457, 0.6709], ["H", "2i", 0.3465, 0.3614, 0.8917], ["H", "2i", 0.4508, 0.6477, 0.9476], ["H", "2i", 0.4797, 0.1996, 0.7449], ["H", "2i", 0.5202, 0.1433, 0.008], ["O", "2i", 0.0502, 0.5634, 0.3201], ["O", "2i", 0.1406, 0.0911, 0.5419], ["O", "2i", 0.2056, 0.0813, 0.717], ["O", "2i", 0.256, 0.6839, 0.1874], ["N", "2i", 0.1952, 0.6427, 0.2897], ["N", "2i", 0.2462, 0.1202, 0.613], ["N", "2i", 0.3788, 0.2188, 0.3678], ["N", "2i", 0.4473, 0.263, 0.2539]], "relaxed_in": "r²SCAN+rVV10", "starting_structure": "a measured one from the Crystallography Open Database"}, "values": {"filled_shells": {"C 2p": {"electrons_per_atom": 2.8, "centre_eV": -4.86, "lower_mark_eV": -9.2, "upper_mark_eV": -1.8}, "H 1s": {"electrons_per_atom": 0.7, "centre_eV": -5.15, "lower_mark_eV": -9.7, "upper_mark_eV": -2.1}, "O 2p": {"electrons_per_atom": 4.4, "centre_eV": -3.84, "lower_mark_eV": -8.6, "upper_mark_eV": -1.6}, "N 2p": {"electrons_per_atom": 2.6, "centre_eV": -6.32, "lower_mark_eV": -9.6, "upper_mark_eV": -1.0}}, "shares_within_0.3_eV_of_the_valence_band_top_percent": {"C 2p": 48, "N 2p": 37, "O 2p": 11, "H 1s": 3, "the rest": 1}, "shares_within_0.3_eV_of_the_conduction_band_bottom_percent": {"O 2p": 43, "N 2p": 27, "C 2p": 26, "H 1s": 1, "the rest": 3}, "shares_of_the_highest_filled_state_percent": {"C 2p": 45, "N 2p": 40, "O 2p": 10, "H 1s": 4, "the rest": 1}, "shares_of_the_lowest_empty_state_percent": {"O 2p": 42, "C 2p": 30, "N 2p": 26, "the rest": 3}}, "ground_state": {"method": "r²SCAN+rVV10", "program": "our DFT code", "energy_above_hull_meV_per_atom": 398, "magnetic_order": "none"}, "notes_on_the_results": {"notes": ["The remaining notes are on the crystal's structure and ground state.", "Its volume ends 9% smaller than in the measured structure from which it began. The calculation leaves out thermal and zero-point expansion.", "In our tests on crystals of molecules, so narrow a gap in r²SCAN+rVV10 was typically 25 to 40% narrower than HSE06's, which may itself be too narrow."]}, "run_times": {"this_property": ["Our DFT code, r²SCAN+rVV10 single point with density of states (68 atoms, 48 k-points, 360-point k-mesh for the density of states): 2.0 min on 16 vCPUs (AMD EPYC)."]}}